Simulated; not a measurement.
{"reaction": "Sr(nacnac)2 → Sr(nacnac) + nacnac", "what": "Loss of nacnac from bis(N,N'-dimethyl-2,4-pentanediiminato)strontium as a radical, in the gas", "ligands": {"nacnac": "N,N'-dimethyl-2,4-pentanediiminato"}, "about": "Each species is calculated as one uncharged molecule in vacuum, in its lowest form found, whatever its form in a real solid, liquid or vapour. Molecules are chosen to fill series, and some have never been made.", "series": ["Loss of nacnac from M(nacnac)2 as a radical, in the gas", "Loss of X from SrX2 as a radical, in the gas"], "method": {"program": "The DFT code, in Gaussian basis sets, with all electrons and scalar relativity (X2C).", "structures": "Shapes, conformers and spins were searched with the learned potential OrbMol-v2. The lowest few of each spin were then relaxed in PBE0-D3(BJ), which also gave the harmonic vibrations. That used x2c-TZVPPall on C and H, and the energies' basis on other atoms.", "energies": "Single points on those structures, each with a search for lower electronic states, in x2c-TZVPPall (quadruple zeta from K on) with added diffuse functions, and with no counterpoise correction. Open shells are unrestricted, and so is a singlet where that lowers it. Each species has the spin that is lowest in ωB97M-V, which is the main method. ωB97M(2) is a double hybrid.", "thermal_terms": "An ideal gas at 1 bar, of rigid rotors with PBE0-D3(BJ)'s unscaled harmonic vibrations. The entropy of modes under about 100 cm⁻¹ is damped by Grimme's formula. Only one conformer counts, so entropies and free energies of floppy molecules are rough. All the methods share these terms, and the spin–orbit shift.", "charges_and_bond_orders": "Intrinsic charges and spin populations come from the DFT code's own form of intrinsic atomic orbitals, and bond orders are Wiberg–Mayer indices in similar orbitals.", "spin_orbit_coupling": "Its shift is that of self-consistent two-component PBE0, in a triple-zeta basis with spin–orbit core potentials on heavy atoms. A light degenerate radical has its first-order lowering instead, and a free F, Cl or Br atom has its hydride's shift plus that lowering (an atom's from the DFT code's built-in PBE atom)."}, "check_against_measurements": "This reaction counts as unchecked, as the check had too few cases like it. On 36 measured main-group bond enthalpies (nearly all to H, halogens or alkyls, and none of them to Ga or In), ωB97M-V is off by a mean of 10 kJ/mol (3.1%), and passes the marks that were set beforehand.", "check_of_the_search": "Of 139 random reactions that were searched again, with 2.5 times the effort and other random starts, 0 of 263 species and 2 of 32 saddles came out over 4 kJ/mol lower. The largest fall in a barrier was 41 kJ/mol (13%). The reaction enthalpies moved by a mean of 0.1 kJ/mol (0.04%). That leaves out 1 whose repeat hadn't ended.", "products_less_reactants": {"enthalpy_at_298_K_kJ_per_mol": {"ωB97M-V": 393.6, "PBE0-D3(BJ)": 375.4, "r²SCAN-D4": 369.8, "ωB97M(2)": 385.0}, "agreement": "The 4 values agree on its sign. They span 24 kJ/mol, or 6% of ωB97M-V's.", "its_parts_kJ_per_mol": {"ωB97M-V electronic energy": 401.3, "spin–orbit shift": 0.0, "PBE0-D3(BJ) zero-point energy": -6.4, "heating to 298 K": -1.3}, "PBE0-D3(BJ)_entropy_at_298_K_J_per_mol_K": 201, "ωB97M-V_Gibbs_energy_at_1_bar_kJ_per_mol": {"298 K": 334, "500 K": 291, "700 K": 248}, "D3(BJ)_dispersion's_part_of_PBE0's_value_kJ_per_mol": 17.1}, "the_broken_bond_in_PBE0-D3(BJ)": {"ligand": "nacnac", "binds": "by 2 of its 2 possible donor atoms", "distances_Å": {"Sr–N": [2.478, 2.478]}, "sum_of_those_bonds'_orders": 0.31, "ligand's_intrinsic_charge_e": -0.91, "ligand's_Bader_charge_e": -0.81, "electronic_energy_to_part_the_unrelaxed_fragments_kJ_per_mol": 426, "their_relaxation_afterwards_kJ_per_mol": {"the rest": -2, "the ligand": -42}}, "ceilings_on_the_rate": {"method": "A rough ceiling, as no path was searched: the equilibrium constant, times the rate at which the two products would rejoin if every collision of hard spheres 5 Å across did so, and at most kT/h. A barrier to rejoining, a change of spin or the need to line up makes the real rate lower, perhaps by powers of ten. It's the forward rate alone, in the high-pressure limit, so a small molecule at a reactor's pressure can be far slower, and a surface far faster. The rates aren't checked against measurements, and an error of 10 kJ/mol changes one 8-fold at 300 °C. The methods share their entropies, whose error can be tenfold too, and isn't in the spread.", "200 °C": {"log10_of_the_rate_per_s": {"ωB97M-V": -23.1, "PBE0-D3(BJ)": -21.1, "r²SCAN-D4": -20.4, "ωB97M(2)": -22.1}, "spread_across_methods_in_powers_of_ten": 2.6, "in_ωB97M-V": {"set_by": "the products' parting", "ΔH_kJ_per_mol": 391, "log10_of_the_prefactor_of_exp(−ΔH/RT)_per_s": 20.1}}, "300 °C": {"log10_of_the_rate_per_s": {"ωB97M-V": -15.5, "PBE0-D3(BJ)": -13.8, "r²SCAN-D4": -13.3, "ωB97M(2)": -14.7}, "spread_across_methods_in_powers_of_ten": 2.2, "in_ωB97M-V": {"set_by": "the products' parting", "ΔH_kJ_per_mol": 390, "log10_of_the_prefactor_of_exp(−ΔH/RT)_per_s": 20.1}}, "400 °C": {"log10_of_the_rate_per_s": {"ωB97M-V": -10.1, "PBE0-D3(BJ)": -8.7, "r²SCAN-D4": -8.3, "ωB97M(2)": -9.4}, "spread_across_methods_in_powers_of_ten": 1.9, "in_ωB97M-V": {"set_by": "the products' parting", "ΔH_kJ_per_mol": 389, "log10_of_the_prefactor_of_exp(−ΔH/RT)_per_s": 20.1}}}, "species": [{"species": "Sr(nacnac)2", "name": "bis(N,N'-dimethyl-2,4-pentanediiminato)strontium", "formula": "C14H26N4Sr", "spin": "singlet", "starts_relaxed": {"by the learned potential": 32, "by DFT, until clearly higher": 2}, "in_PBE0-D3(BJ)": {"bonds_to_the_centre": [{"ligand": "nacnac", "count": 2, "binds": "by 2 of its 2 possible donor atoms", "distances_Å": {"Sr–N": [2.478, 2.478]}, "sum_of_those_bonds'_orders": 0.31, "ligand's_intrinsic_charge_e": -0.91}], "angles_degrees": {"N–Sr–N": [77, 128]}, "centre's_charge_e": {"intrinsic": 1.82, "Bader": 1.62}, "dipole_moment_D": 0.01, "highest_filled_level_eV": -4.9, "orbital_gap_eV": 4.44, "zero_point_energy_kJ_per_mol": 1006.9, "entropy_at_298_K_J_per_mol_K": 696, "strongest_harmonic_infrared_bands_[cm⁻¹,km/mol]": [[1427, 669], [1545, 1176], [1575, 455], [1616, 781], [2979, 396]], "atoms_Å": "Sr 0.000 0.000 0.000; C -3.601 3.268 0.094; C -2.727 2.104 0.487; N -1.685 1.799 -0.259; C -1.425 2.603 -1.432; C -3.119 1.427 1.657; C -2.568 0.317 2.325; C -3.301 -0.113 3.571; N -1.493 -0.346 1.947; C -1.063 -1.466 2.752; H -3.021 4.194 0.055; H -4.022 3.120 -0.903; H -4.420 3.406 0.795; H -2.237 2.576 -2.170; H -1.230 3.659 -1.205; H -0.531 2.231 -1.948; H -4.004 1.831 2.127; H -3.643 -1.148 3.483; H -4.164 0.519 3.764; H -2.643 -0.074 4.442; H -0.799 -1.189 3.781; H -0.162 -1.914 2.314; H -1.806 -2.271 2.815; C 2.071 -3.079 -3.144; C 1.919 -2.004 -2.098; N 0.713 -1.679 -1.678; C -0.419 -2.375 -2.244; C 3.122 -1.426 -1.651; C 3.381 -0.417 -0.705; C 4.837 -0.076 -0.509; N 2.468 0.226 -0.005; C 2.909 1.238 0.928; H 3.116 -3.245 -3.397; H 1.647 -4.024 -2.795; H 1.533 -2.813 -4.058; H -0.521 -2.237 -3.329; H -1.349 -1.999 -1.799; H -0.406 -3.457 -2.058; H 4.008 -1.831 -2.120; H 5.477 -0.680 -1.147; H 5.137 -0.235 0.530; H 5.023 0.977 -0.732; H 3.559 0.848 1.722; H 3.445 2.069 0.451; H 2.042 1.682 1.432"}}, {"species": "Sr(nacnac)", "name": "(N,N'-dimethyl-2,4-pentanediiminato)strontium", "formula": "C7H13N2Sr", "spin": "doublet", "⟨S²⟩_in_ωB97M-V": 0.75, "starts_relaxed": {"by the learned potential": 24, "by DFT, until clearly higher": 1}, "in_PBE0-D3(BJ)": {"bonds_to_the_centre": [{"ligand": "nacnac", "count": 1, "binds": "by 2 of its 2 possible donor atoms", "distances_Å": {"Sr–N": [2.422, 2.422]}, "sum_of_those_bonds'_orders": 0.33, "ligand's_intrinsic_charge_e": -0.97}], "angles_degrees": {"N–Sr–N": [76]}, "centre's_charge_e": {"intrinsic": 0.97, "Bader": 0.84}, "centre's_intrinsic_spin_population": 0.93, "dipole_moment_D": 1.78, "highest_filled_level_eV": -3.15, "orbital_gap_eV": 1.94, "zero_point_energy_kJ_per_mol": 504.0, "entropy_at_298_K_J_per_mol_K": 461, "strongest_harmonic_infrared_bands_[cm⁻¹,km/mol]": [[1422, 132], [1537, 295], [1582, 200], [1620, 390], [3027, 159]], "atoms_Å": "Sr 0.000 0.000 0.000; C 4.620 1.188 0.682; C 3.304 0.983 -0.020; N 2.276 0.503 0.655; C 2.463 0.193 2.055; C 3.276 1.329 -1.379; C 2.227 1.263 -2.309; C 2.556 1.725 -3.703; N 1.009 0.833 -2.038; C 0.034 0.826 -3.106; H 4.992 0.246 1.096; H 4.510 1.878 1.522; H 5.373 1.586 0.006; H 2.733 1.066 2.662; H 3.220 -0.580 2.233; H 1.525 -0.195 2.478; H 4.209 1.707 -1.772; H 3.591 2.051 -3.780; H 1.910 2.556 -4.000; H 2.392 0.924 -4.428; H 0.312 0.177 -3.945; H -0.173 1.823 -3.512; H -0.926 0.444 -2.730"}}, {"species": "nacnac", "name": "the neutral radical of the N,N'-dimethyl-2,4-pentanediiminato ligand", "formula": "C7H13N2", "smiles": "C[N]C(C)=CC(C)=NC", "spin": "doublet", "⟨S²⟩_in_ωB97M-V": 0.799}], "run_times": ["search over shapes, conformers and spins, with the learned potential OrbMol-v2, 3 runs (22 to 45 atoms): 62 to 336 s each on 4 vCPUs (AMD EPYC, Intel Xeon).", "PBE0-D3(BJ) relaxations and vibrations, in the DFT code (45 atoms): 717 s on 32 vCPUs (Intel Xeon).", "single points in four functionals, with PBE0's charges and bond orders, in the DFT code (45 atoms): 161 s on 32 vCPUs (AMD EPYC).", "PBE0-D3(BJ) relaxations and vibrations, in the DFT code, 2 runs (22 to 23 atoms): 94 to 635 s each on 8 vCPUs (AMD EPYC).", "single points in four functionals, with PBE0's charges and bond orders, in the DFT code, 2 runs (22 to 23 atoms): 58 to 698 s each on 8 vCPUs (AMD EPYC).", "PBE0 single points without and with spin–orbit coupling, in the DFT code (45 atoms): 51 s on 16 vCPUs (AMD EPYC).", "PBE0 single points without and with spin–orbit coupling, in the DFT code, 2 runs (22 to 23 atoms): 46 to 200 s each on 8 vCPUs (AMD EPYC).", "PBE0-D3(BJ) single points of the two unrelaxed fragments, in the DFT code (23 atoms): 22 s on 16 vCPUs (AMD EPYC)."]}